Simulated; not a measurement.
{"formula": "Pd2AuAl2", "space_group": "Cmc2_1", "property": "electric field gradients and quadrupole couplings", "method": {"name": "r²SCAN", "program": "our DFT code", "known_error": "These runs use's own PAW data, which differ from the ground state's."}, "notes": ["The gradients are for atoms at rest. Vzz is the tensor's principal value of largest size. A coupling is the size of eQVzz/h, for the isotope's tabulated quadrupole moment Q (Stone, IAEA, INDC(NDS)-0833, 2021). A site's number counts its element's sites in the structure's order.", "Spin–orbit coupling is left out, which can move the gradients at and beside Au. In our tests it moved some heavy elements' by next to nothing, and Bi's in Bi₂Se₃ by over half."], "caution": "Some of these results are doubtful; see the notes after them.", "values": {"sites": {"Pd1": {"Vzz_1e21_V_per_m2": 6.28, "asymmetry": 0.74, "isotope": "105Pd", "quadrupole_coupling_size_MHz": 100, "highest_NQR_line_MHz": 27.7}, "Pd2": {"Vzz_1e21_V_per_m2": -4.74, "asymmetry": 0.15, "isotope": "105Pd", "quadrupole_coupling_size_MHz": 75.6, "highest_NQR_line_MHz": 22.6}, "Au": {"Vzz_1e21_V_per_m2": 5.82, "asymmetry": 0.26, "Vzz_axis": "towards a neighbouring Al", "isotope": "197Au", "quadrupole_coupling_size_MHz": 77.0, "highest_NQR_line_MHz": 39.0}, "Al1": {"Vzz_1e21_V_per_m2": 1.25, "asymmetry": 0.62, "isotope": "27Al", "quadrupole_coupling_size_MHz": 4.43, "highest_NQR_line_MHz": 1.25}, "Al2": {"Vzz_1e21_V_per_m2": 2.78, "asymmetry": 0.89, "isotope": "27Al", "quadrupole_coupling_size_MHz": 9.86, "highest_NQR_line_MHz": 2.66}}}, "structure": {"cell": {"a": 4.117, "b": 13.746, "c": 5.416}, "sites": [["Pd", "4a", 0, 0.026, 0], ["Pd", "4a", 0, 0.1741, 0.3923], ["Au", "4a", 0, 0.3746, 0.2332], ["Al", "4a", 0, 0.2113, 0.9342], ["Al", "4a", 0, 0.4298, 0.7516]], "relaxed_in": "r²SCAN", "starting_structure": "a calculated one from the Alexandria database"}, "ground_state": {"method": "r²SCAN", "program": "our DFT code", "energy_above_hull_meV_per_atom": 81, "magnetic_order": "none"}, "notes_on_the_results": {"notes": ["By Löwdin's projections in our DFT code, Au's d orbitals hold 9.59 electrons, and dxy + dx²−y² − (dxz + dyz)/2 − dz² is 0.00, with z along the axis of Vzz. These counts move charge from anions to cations, so they compare only between sites with like neighbours, and to about 0.03 electron. A positive imbalance makes Vzz more positive, but uneven p orbitals, which aren't counted, often outweigh it.", "The gradient at Pd1 and Pd2 is what is left of large parts that cancel. In our repeats of gradients over 0.3 × 10²¹ V/m² that passed our other checks, our DFT code's and VASP's sizes differed by over a quarter at 3 of 36 sites of Pd.", "The gradient at Au is less sure than the known error says. Those of linear gold(I) were 11 to 38% too small, and those of square-planar gold(III) up to 1.9 mm/s off, most of all where the measured one is near zero.", "At Pd1, Pd2, Al1 and Al2, a coarser mesh of k-points may change the gradient by up to a quarter, or by 0.04 × 10²¹ V/m² where it is small.", "Where the asymmetry is near 1, Vzz's sign and axis say little."]}, "run_times": {"this_property": ["Our DFT code, r²SCAN single point with electric field gradients (10 atoms, 2,560 k-points): 1.9 min on 4 vCPUs (Intel Xeon).", "Our DFT code, r²SCAN single point with electric field gradients on a coarser k-mesh as a check (10 atoms, 1,344 k-points): 2.7 min on 4 vCPUs (Intel Xeon).", "Our DFT code, r²SCAN single point (10 atoms, 576 k-points): 81 s on 4 vCPUs (Intel Xeon).", "Together these used 24 vCPU-minutes."]}}